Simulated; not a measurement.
{"formula": "NaBC4N4", "space_group": "Fd-3m", "property": "relaxed structure and formation energy", "method": {"name": "r²SCAN", "program": "dft", "known_error": "On compounds other than oxides and halides in our tests, it missed measured formation enthalpies by 0.06 eV per atom and volumes by 1.6% on average. Its competing phases and elements may have used any of our builds. Put on one zero, their energies agreed within 0.13 meV per atom in nine of ten, but about one magnetic run in fifty ended in another state."}, "notes": ["A learned potential took the relaxation's first steps, and DFT finished it. No distortion of lower symmetry was looked for, except any that an order of spins or orbitals brings, so the crystal may be unstable against one.", "The hull is built from a list of measured and predicted phases of these elements, in the same method. Most of those were relaxed by a learned potential and then loosely by DFT, which in a few left the potential's cell as it was.", "Our list of phases has no other structure of this formula, so none was compared.", "The gap in r²SCAN is typically 20 to 30% too narrow, by our tests."], "structure": {"origin_choice": 2, "cell": {"a": 11.789}, "sites": [["Na", "8a", 0.125, 0.125, 0.125], ["B", "8b", 0.375, 0.375, 0.375], ["C", "32e", 0.2974, 0.2974, 0.2974], ["N", "32e", 0.241, 0.241, 0.241]], "relaxed_in": "r²SCAN", "before_relaxation": {"source": "a measured one from the Crystallography Open Database", "space_group": "Fd-3m", "origin_choice": 2, "cell": {"a": 11.68}, "sites": [["Na", "8a", 0.125, 0.125, 0.125], ["B", "8b", 0.375, 0.375, 0.375], ["C", "32e", 0.2971, 0.2971, 0.2971], ["N", "32e", 0.2413, 0.2413, 0.2413]]}}, "values": {"formation_energy_eV_per_atom": 0.013, "energy_above_hull_meV_per_atom": 437, "cohesive_energy_eV_per_atom": 5.68, "band_gap_eV": 7.06, "gap_is_direct": false, "least_direct_gap_eV": 7.08, "density_g_per_cm3": 1.12, "volume_Å3_per_atom": 20.48, "magnetic_order": "none", "dimensions_of_bonding": 3, "is_polar": false, "nearest_neighbours_Å": {"C–N": 1.15, "B–C": 1.58, "Na–N": 2.37}, "neighbours": {"Na": "4 N at 2.37 Å [NaN₄ tetrahedron]", "B": "4 C at 1.58 Å", "C": "1 N at 1.15 Å and 1 B at 1.58 Å (N–C–B 180°)", "N": "1 C at 1.15 Å and 1 Na at 2.37 Å"}, "lowest_mixture_of_other_formulas": [{"formula": "C", "share_of_atoms": 0.35}, {"formula": "Na2CN2", "space_group": "C2/m", "share_of_atoms": 0.25, "formation_energy_eV_per_atom": -0.58, "structure_is_from": "the Materials Project"}, {"formula": "N2", "space_group": "Pa-3", "share_of_atoms": 0.2, "formation_energy_eV_per_atom": -0.016, "structure_is_from": "the Materials Project"}, {"formula": "BN", "space_group": "P6_3/mmc", "share_of_atoms": 0.2, "formation_energy_eV_per_atom": -1.379, "structure_is_from": "the Materials Project"}], "energy_above_that_mixture_meV_per_atom": 437}, "measured": ["Measured at an unlisted temperature: a = 11.680 Å (Inorganic Chemistry, 2005; COD 4308585). The relaxed volume is 2.8% larger. In the measured cell, the relaxed fractional coordinates put every atom within 0.01 Å of its measured place.", "Measured: density 1.15 g/cm³ (cubic, single crystal, calculated from X-ray cell)."], "notes_on_the_results": {"notes": ["The formation energy is relative to bcc Na, α-rhombohedral B, graphite and N₂ molecules.", "The relaxed crystal is itself among the listed phases, one from the Materials Project, and the Materials Project or the COD lists a sample in its space group.", "No moments survive from a start with parallel spins.", "The band gap is indirect, from L to Γ. The least direct gap lies at Γ."]}, "run_times": {"relaxation_and_ground_state": ["r²SCAN single point, 2 runs (20 atoms): 5 s (3×3×3 k-mesh, spin-polarised) and 9 s (5×5×5 k-mesh) on 4 vCPUs.", "r²SCAN relaxation (20 atoms, 3×3×3 k-mesh, 5 steps): 25 s on 4 vCPUs (Intel Xeon).", "r²SCAN single point with band energies, 2 runs (20 atoms, 3×3×3 k-mesh): 9 s (bands at 16 k-points) and 12 s (bands at 22 k-points) on 4 vCPUs (AMD EPYC).", "Together these used 4.0 vCPU-minutes."]}}